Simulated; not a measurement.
{"formula": "K2SeO4", "space_group": "Pnma", "property": "electronic permittivity and Born charges", "method": {"name": "HSE06 perturbation theory, with the ions held, on the structure from r²SCAN", "program": "dft", "known_error": "In our tests of HSE06 on 19 crystals without moments, the electronic permittivity was typically 2% from the measured one, and at worst 35% too low."}, "notes": ["The indices and the reflectance, at normal incidence, hold well below the gap and above the vibrations, and the polarisability is by Clausius and Mossotti's relation. A single permittivity is a mean over directions, and the single index and the reflectance follow from the mean electronic permittivity. The principal indices are listed lowest first, and the birefringence is their spread.", "Tensors have x along a and y in the plane of a and b, and a Born tensor is that of the atom at its site's listed position, with a row for each direction of the field. An element's sites are numbered in the structure's order.", "The structure's stability wasn't tested in HSE06.", "The remaining notes are on the crystal's structure and ground state.", "The gap in r²SCAN is typically 20 to 30% too narrow, by our tests."], "structure": {"cell": {"a": 7.628, "b": 5.954, "c": 10.422}, "sites": [["K", "4c", 0.0043, 0.25, 0.2055], ["K", "4c", 0.3353, 0.25, 0.9183], ["Se", "4c", 0.2774, 0.25, 0.5795], ["O", "4c", 0.192, 0.25, 0.4336], ["O", "4c", 0.4922, 0.25, 0.5738], ["O", "8d", 0.2068, 0.024, 0.655]], "relaxed_in": "r²SCAN", "starting_structure": "a measured one from the Crystallography Open Database"}, "values": {"electronic_permittivity": 2.35, "refractive_index": 1.53, "principal_refractive_indices": [1.527, 1.533, 1.542], "birefringence": 0.015, "reflectance_below_the_gap": 0.044, "electronic_polarisability_Å3_per_formula_unit": 8.78, "electronic_permittivity_tensor": [[2.38, 0, 0], [0, 2.35, 0], [0, 0, 2.33]], "born_charges_e": [{"site": "K1", "mean": 1.25, "tensor": [[1.17, 0, 0.01], [0, 1.25, 0], [-0.03, 0, 1.31]]}, {"site": "K2", "mean": 1.2, "tensor": [[1.32, 0, -0.02], [0, 1.16, 0], [0.02, 0, 1.11]]}, {"site": "Se", "mean": 2.99, "tensor": [[3.05, 0, -0.07], [0, 3.03, 0], [-0.01, 0, 2.9]]}, {"site": "O1", "mean": -1.37, "tensor": [[-1.23, 0, -0.28], [0, -1.11, 0], [-0.28, 0, -1.79]]}, {"site": "O2", "mean": -1.33, "tensor": [[-1.96, 0, 0.07], [0, -1.01, 0], [0.05, 0, -1.03]]}, {"site": "O3", "mean": -1.37, "tensor": [[-1.18, -0.2, 0.16], [-0.23, -1.66, 0.34], [0.11, 0.34, -1.26]]}]}, "measured": ["Measured: refractive index 1.5413 (orthorhombic, single crystal, at 671 nm, greatest principal value).", "Measured: refractive index 1.5422 (orthorhombic, single crystal, at 656 nm, greatest principal value).", "Measured: refractive index 1.539 (orthorhombic, at 589 nm, middle principal value, 298 K)."], "ground_state": {"method": "r²SCAN", "program": "dft", "energy_above_hull_meV_per_atom": 0, "magnetic_order": "none"}, "run_times": {"this_property": ["HSE06 single point (28 atoms, 8 k-points): 18 s on 16 vCPUs (AMD EPYC).", "HSE06 DFPT permittivity and Born charges with their ground state (28 atoms, 8 k-points, further k-points of its own for the field's response): 1.7 min on 16 vCPUs (AMD EPYC).", "Together these used 32 vCPU-minutes."]}}